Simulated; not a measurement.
{"formula": "Se2S", "space_group": "P1", "property": "lattice thermal conductivity", "of": {"temperature_K": 300}, "method": {"name": "the phonons' Boltzmann equation with three-phonon, four-phonon and isotope scattering, and wave-like tunnelling between branches, on forces from r²SCAN+rVV10", "program": "The DFT code, phono3py 4.13 and FourPhonon 1.3, with our own scripts for the force constants and the isotopes' scattering", "known_error": "In our test of r²SCAN+rVV10 near 300 K on 14 crystals of layers or chains, and none of molecules, it was typically a factor of 1.4 from the measured value, and mostly too high. Our tests used an earlier version of our scripts."}, "notes": ["Se and S are ordered here on sites with like surroundings, over which a real sample may mix them at random. The conductivity is the ordered model's. Scattering by disorder is left out, so the disordered alloy's may be several times lower, above all where it mixes unlike masses.", "The conductivity is a mean over directions, for the perfect lattice as it is at 0 K, whether or not that survives to this temperature.", "The force constants were fitted to the forces in 296 randomly displaced supercells, with Born charges found by perturbation theory with r²SCAN.", "The strongest bonds set the cubic forces' share, which says little of a loosely held atom.", "The carriers' medians are weighted by the heat that each mode carries, and that of the free path needn't be the product of the other two. These medians follow whichever modes still carry the heat, so more scattering can raise them.", "Branches are counted from the lowest at each wavevector.", "The phonons' mesh has 2,197 wavevectors, and a listed mode's share of the heat is that of all its equivalent wavevectors together. The modes nearest Γ also stand for the longer waves that the mesh misses, so their shares, and those of the lowest frequencies, depend on the mesh. The four-phonon rates are sampled at random, so the lifetime and share of a mode that is scattered mostly that way can be far off.", "Tunnelling between branches is in the conductivity, and is left out of the shares of the heat and of the medians.", "An element's sites are numbered in the order in which the structure lists them.", "Wavevectors q are in the reciprocal axes of the conventional cell.", "The remaining notes are on the crystal's structure and ground state.", "The gap in r²SCAN+rVV10 is typically 20 to 30% too narrow, by our tests."], "caution": "Some of these results are doubtful; see the notes after them.", "structure": {"cell": {"a": 5.68, "b": 5.726, "c": 5.584, "alpha": 81.74, "beta": 88.68, "gamma": 78.94}, "sites": [["Se", "1a", 0, 0, 0], ["Se", "1a", 0.0288, 0.5848, 0.1151], ["Se", "1a", 0.4522, 1.001, 0.5598], ["Se", "1a", 0.631, 0.5391, 0.1909], ["S", "1a", 0.0604, 0.0471, 0.6067], ["S", "1a", 0.5773, 0.6106, 0.5678]], "relaxed_in": "r²SCAN+rVV10", "starting_structure": "a calculated one from the Alexandria database"}, "values": {"conductivity_W_per_m_K": 0.5, "conductivity_by_axis_W_per_m_K": {"a": null, "b": null, "c": null}, "principal_conductivities_W_per_m_K": [null, null, 0.77], "isotopically_pure_conductivity_W_per_m_K": 0.51, "conductivity_in_100_nm_grains_W_per_m_K": 0.46, "frequency_below_which_heat_is_carried_in_100_nm_grains_cm-1": {"50%": 32, "90%": 123}, "percent_of_heat_by_the_lowest_three_branches_in_100_nm_grains": 65, "lattice_thermal_diffusivity_mm2_per_s": 0.38, "isochoric_heat_capacity_MJ_per_m3_K": 1.31, "heat_carriers": {"median_free_path_nm": null, "median_speed_km_per_s": 1.2, "median_lifetime_ps": null, "percent_of_heat_capacity_that_carries_half_the_heat": null}, "frequency_below_which_heat_is_carried_cm-1": {"50%": 30, "90%": 122}, "percent_of_heat_by_frequency_cm-1": {"0 to 20": 31, "20 to 40": 34, "40 to 60": 8, "60 to 80": 2, "80 to 100": 8, "100 to 120": 6, "120 to 140": 8, "over 140": 3}, "percent_of_heat_by_branch": {"1": 18, "2": 26, "3": 23, "4": 2, "5": 2, "6": 1, "7 to 18": 27}, "modes_that_carry_the_most_heat": [{"branch": 3, "at": "q = (0, 0, 1/13)", "equivalent_wavevectors": 2, "frequency_cm-1": 11, "speed_km_per_s": 2.3, "lifetime_ps": null, "percent_of_heat": null}, {"branch": 3, "at": "q = (1/13, 0, 0)", "equivalent_wavevectors": 2, "frequency_cm-1": 11, "speed_km_per_s": 2.3, "lifetime_ps": null, "percent_of_heat": null}, {"branch": 3, "at": "q = (0, 1/13, 0)", "equivalent_wavevectors": 2, "frequency_cm-1": 12, "speed_km_per_s": 2.6, "lifetime_ps": null, "percent_of_heat": null}, {"branch": 2, "at": "q = (0, 0, 1/13)", "equivalent_wavevectors": 2, "frequency_cm-1": 7, "speed_km_per_s": 1.6, "lifetime_ps": null, "percent_of_heat": null}, {"branch": 3, "at": "q = (1/13, 0, −1/13)", "equivalent_wavevectors": 2, "frequency_cm-1": 16, "speed_km_per_s": 2.4, "lifetime_ps": null, "percent_of_heat": null}, {"branch": 2, "at": "q = (1/13, 0, 0)", "equivalent_wavevectors": 2, "frequency_cm-1": 6, "speed_km_per_s": 1.4, "lifetime_ps": null, "percent_of_heat": null}, {"branch": 3, "at": "q = (0, 1/13, 1/13)", "equivalent_wavevectors": 2, "frequency_cm-1": 13, "speed_km_per_s": 2.2, "lifetime_ps": null, "percent_of_heat": null}, {"branch": 3, "at": "q = (1/13, 0, 1/13)", "equivalent_wavevectors": 2, "frequency_cm-1": 15, "speed_km_per_s": 2.3, "lifetime_ps": null, "percent_of_heat": null}], "heat_capacity_weighted_anharmonic_linewidth_percent_of_frequency": 5.2, "that_linewidth_without_four_phonon_scattering_percent": 2.6, "cubic_forces_at_classical_thermal_displacements_percent_of_harmonic": 20, "four_phonon_percent_of_heat_carrying_phonons_scattering": 21, "tunnelling_percent_of_conductivity": 17}, "ground_state": {"method": "r²SCAN+rVV10", "program": "dft", "energy_above_hull_meV_per_atom": 59, "magnetic_order": "none"}, "notes_on_the_results": {"notes": ["The isotopes' scattering is by Tamura's formula, with each atom's density of modes from our own sum over 55,555 wavevectors, in place of phono3py's widths.", "The direction of the lowest principal value lies 1° from b.", "The lowest value by direction isn't settled, since much of it is tunnelling between modes, which this method overestimates across weakly bound layers or chains. So only the highest counts as a value.", "In a piezoelectric crystal single modes' lifetimes are sensitive to the dynamical quadrupoles, which are left out. So the listed modes have no lifetimes or shares of the heat, and only the speed is given for the carriers.", "The conductivity would be 28% higher without four-phonon scattering, and 2% lower in the relaxation-time approximation.", "Our own correction for the longest sound waves, which phono3py's mesh samples poorly, gives 6% of the conductivity.", "The grains' walls are taken to scatter every phonon. The conductivity in grains includes 0.09 W/(m K) of tunnelling, which was calculated again with the walls' scattering added to the modes' widths.", "Tunnelling isn't calculated again for the mean values without four-phonon scattering and with one isotope of each element, but is held at 0.09 W/(m K).", "By the fitted force constants, the lowest optical mode at Γ is 42 cm⁻¹, with 81% of its kinetic energy on Se (50% on Se3 and 13% on Se1) and 19% on S (14% on S2); and the lowest mode of the waves that double the cell, at q = (0, 1/2, 0), is 18 cm⁻¹, moving the atoms mostly along a, with 82% of its kinetic energy on Se (27% on Se1 and 27% on Se3) and 18% on S (11% on S1). Under 40 cm⁻¹ the fit can be off by tens of cm⁻¹, and can hide a weak instability. A mode can be low because its atoms are heavy, so these shares needn't show which atom is held most loosely.", "At 300 K its phonons are strongly damped. Heat then also shifts their frequencies, which is left out, and can change the value by a third or more.", "A separate calculation of its harmonic spectrum, by frozen waves, found no imaginary mode at its own wavevectors.", "The remaining notes are on the crystal's structure and ground state.", "The crystal's relaxation moved far from the starting structure.", "Another structure of this formula, one built by analogy with a form of TeSe₂, in space group C2, lies 24 meV per atom below the crystal."]}, "run_times": {"this_property": ["Drawing of randomly displaced supercells: 1 s on 4 vCPUs (AMD EPYC).", "r²SCAN+rVV10 single point, 146 runs: from 7 s (24 atoms, 12 k-points) to 18 s (30 atoms, 18 k-points) on 16 vCPUs (AMD EPYC), summing to 24 min.", "r²SCAN+rVV10 single point, 154 runs: from 9 s (18 atoms, 9 k-points) to 29 s (30 atoms, 6 k-points) on 4 vCPUs (AMD EPYC), summing to 45 min.", "r²SCAN DFPT permittivity and Born charges with their ground state (6 atoms, 144 k-points, further k-points of its own for the field's response): 60 s on 16 vCPUs (AMD EPYC).", "phono3py and FourPhonon, phonon Boltzmann transport with three-phonon scattering and randomly sampled four-phonon processes, after a fit of force constants to given forces (6 atoms, 2,197 three-phonon q-points): 16 min on 16 vCPUs (AMD EPYC).", "Together these used 14 vCPU-hours."]}}